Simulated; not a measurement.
{"formula": "CaMg3Cu2", "space_group": "P6/mmm", "property": "orbital make-up of the electronic states", "method": {"name": "r²SCAN, with Löwdin's projections of the states", "program": "our DFT code", "known_error": "In our tests on 61 crystals, our DFT code and VASP agreed within 0.05 eV on a centre and 1 point on a share nine times in ten, but another choice of orbitals often changes a share by 10 to 60% of itself, and typically moves a centre by 0.1 eV, or by 0.3 for an early metal's d and 0.7 for a metal's p."}, "notes": ["Our DFT code projects the states on free atoms' orbitals, made orthogonal by Löwdin's method, and our own script averages over energy, so counts and shares are approximate.", "A shell's centre is the mean energy of the middle 80% of its filled states, over all its element's atoms, and its marks are the means around their 10% and 90% points. Its count includes its share of the bonds, so a formally empty shell has one too.", "Energies are from the Fermi level, and states are counted down to −12 eV. A shell may have gaps between its marks, so its centre is a mean and needn't be a level. Weight in a distant band can pull a mark far out, and the centre too.", "Densities of states are of both spins, and are converged to about 5%, except beside narrow peaks and in dips. Those at the Fermi level are averaged over about 0.1 eV, so beside a steep edge they take in its tail.", "The empty d shell of Ca is projected on for the shares, and not for the counts.", "The d shell of Ca is wide enough to take in part of the neighbours' states, so its weight at the Fermi level can be too high."], "caution": "Some of these results are doubtful; see the notes after them.", "values": {"filled_shells": {"Cu 3d": {"electrons_per_atom": 9.9, "centre_eV": -3.03, "lower_mark_eV": -3.5, "upper_mark_eV": -2.6}}, "states_at_the_fermi_level_per_eV_per_atom": 0.46, "mean_states_per_eV_per_atom_in_ranges_from_the_fermi_level": {"−1.5 to 0 eV": 0.41, "−0.3 to 0 eV": 0.51, "0 to 0.3 eV": 0.43, "0 to 1.5 eV": 0.43}, "shares_at_the_fermi_level_percent": {"Ca 3d": 21, "Cu 3d": 4, "the rest": 75}, "states_at_the_fermi_level_per_eV_per_atom_of_its_element": {"Ca 3d": 0.59, "Cu 3d": 0.054}}, "structure": {"cell": {"a": 9.839, "c": 4.425}, "sites": [["Ca", "1a", 0, 0, 0], ["Ca", "2d", "1/3", "2/3", 0.5], ["Mg", "3f", 0.5, 0, 0], ["Mg", "6k", 0.2977, 0, 0.5], ["Cu", "6l", 0.1794, 0.3588, 0]], "relaxed_in": "r²SCAN", "starting_structure": "a calculated one from the Alexandria database"}, "ground_state": {"method": "r²SCAN", "program": "our DFT code", "energy_above_hull_meV_per_atom": 59, "magnetic_order": "none"}, "notes_on_the_results": {"notes": ["Within 1.5 eV of the Fermi level the density of states, per eV and atom and averaged over about 0.1 eV, is highest (0.53) at −0.15 eV. Within 1.5 eV of the Fermi level it is lowest (0.33) at −1.05 eV.", "The rest of the states lies in shells that aren't named, such as most elements' outer s, or in no orbital, as between the atoms. At the Fermi level it is so large that the named shells are a poor description. Most metals' empty p shells aren't projected on, so their neighbours' counts and shares take in part of that weight."]}, "run_times": {"this_property": ["Our DFT code, r²SCAN single point with density of states, 2 runs (18 atoms, 128 k-points, 960-point k-mesh for the density of states): 25 to 29 s each on 16 vCPUs (AMD EPYC).", "Of these, the runs added for the analysis of the shells (methods run: r²SCAN) used 7.7 vCPU-minutes.", "Of these, the runs added for the analysis of the Fermi level (methods run: r²SCAN) used 6.7 vCPU-minutes.", "A calculation may also rest on runs that weren't added for it."]}}